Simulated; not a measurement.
{"formula": "TiO2", "space_group": "P4_2/mnm", "property": "the elastic constants, and the bulk, shear and Young's moduli", "method": {"name": "small strains, starting from the crystal as relaxed in revTPSS", "program": "VASP 6.6.1", "run_in": "revTPSS", "as_run": ["VASP strained the relaxed crystal, in revTPSS."], "in_general": "The cell is strained slightly along each independent direction, its atoms are relaxed, and the elastic constants are read from the stresses, in the ground state's own method and magnetic order. The moduli are Hill's means for a dense polycrystal at 0 K. They say how a perfect crystal gives at first, and nothing of when it yields or breaks. Our DFT code, VASP or ABINIT gives the forces and stresses, and our own scripts fit the constants to them. Outside our DFT code they also relax the atoms, and they correct VASP's stress for its cutoff."}, "notes": ["VASP strained the relaxed crystal, in revTPSS."], "caution": "Some of these results are doubtful; see the notes after them.", "values": {"bulk_modulus_in_GPa": 221, "shear_modulus_in_GPa": 108, "Young's_modulus_in_GPa": 279}, "structure": {"cell": {"a": 4.618, "c": 2.96}, "sites": [["Ti", "2a", 0, 0, 0], ["O", "4f", 0.3045, 0.3045, 0]], "relaxed_in": "revTPSS", "starting_structure": "a measured one from the Crystallography Open Database"}, "notes_on_the_results": {"notes": ["Elastic constants in GPa (atoms relaxed under strains of about 1%, x along a and y in the plane of a and b): C₁₁ = 267, C₁₂ = 191, C₁₃ = 157, C₃₃ = 485, C₄₄ = 119, C₆₆ = 225.", "A polycrystal, by Hill's mean: bulk modulus 221 GPa, shear modulus 108 GPa, Young's modulus 279 GPa, Poisson's ratio 0.29. The crystal is so anisotropic that the mean is only a rough guide, since Reuss's and Voigt's bounds put the shear modulus between 90.0 and 127 GPa."]}, "run_times": {"this_calculation": ["The learned potential PET-OMat, finite-difference Hessian to precondition DFT's relaxation, 5 runs (6 atoms): 9 to 11 s each on 4 vCPUs (AMD EPYC), summing to 51 s.", "VASP, revTPSS relaxation in a fixed cell for the elastic constants, 2 runs (6 atoms, 300 k-points): 2.5 min (6 steps) and 3.1 min (3 steps) on 16 vCPUs.", "VASP, revTPSS relaxation in a fixed cell for the elastic constants, 3 runs (6 atoms, 300 k-points, 2 steps): 98 s to 3.0 min each on 4 vCPUs (AMD EPYC), summing to 7.3 min.", "Together these used 2.1 vCPU-hours."]}}